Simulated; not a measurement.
{"material": "amorphous Mg₁O₀.₇₃N₀.₁₈ on 4H-SiC", "family": "amorphous insulators on GaN and silicon carbide", "design": {"channel": "4H-SiC", "host": "Mg", "guest": null, "share": 0.5, "nitrogen": 0.2}, "what": "one cell of amorphous Mg₁O₀.₇₃N₀.₁₈", "formula": "Mg71N12O53", "method": "Quenched from the melt with the learned potential PET-MAD, which also gave the vibrations, and relaxed with its cell in r²SCAN (our DFT code). The gap with vibrations is from one snapshot, so its difference from the gap at rest is noisy. A gap is at Γ. It passes over one filled level for every 20 anions, and up to as many empty ones that are spread over fewer than ten atoms. The optical permittivity is from r²SCAN in VASP.", "check_against_measurements": {"summary": "Barriers for holes were compared with 18 photoemission values from three groups, mostly of simple oxides on GaN. A change of insulator within one group's values was 0.63 eV off, against 1.03 eV for predicting no change, but among the metal oxides alone it was hardly better than predicting no change. Barriers for electrons failed the same check (1.6 eV off, no better than no change), and oxynitrides, the interface's own dipole and the other properties are unchecked.", "properties": {"barrier for holes": {"bar": "missed, with an error in a change of 0.63 eV, where 0.5 was allowed and predicting no change gives 1.03", "least_change_taken_as_resolved": "0.65 eV"}}, "failed": {"barrier for electrons": "an error in a change of 1.63 eV, against a bar of 0.50 and 1.60 for predicting no change"}}, "known_limit": "Against 12 measured cases on GaN and SiC, ten of this method's conduction edges were within about 0.8 eV, as often high as low. MgO's was about 3 eV too low, and that of an oxide of Al and Ti 1.5 eV too high. So a change in the barrier for electrons between insulators was no better than predicting none.", "caveats": ["By our own rule, a cell is partly crystallised if its cations' strongest Bragg peak is over half a perfect crystal's. Glassy ones have 0.15 to 0.4 of it, and some lie between.", "The hybrid's gaps of these glasses can miss those of real films by about 2 eV either way. Silica's is 9.9 eV against a measured 8.9 (Afanas'ev and Stesmans, 2000), and MgO's barriers on GaN are 2.3 eV for holes and 0.1 for electrons, against a measured 1.2 and 2.8 (Supardan and colleagues, 2019)."], "quench_ps": 14.4, "partly_crystallised": false, "density_g_cm3": 2.894, "optical_permittivity_zz": 3.392, "gap_ev": {"r2scan": 2.28, "hse06": 3.02, "dielectric_dependent_pbe0": 4.103, "dielectric_dependent_pbe0_with_vibrations": 3.843}, "cations": {"Mg": {"anions_around": 4.394, "median_bond_angstrom": 2.045}}, "largest_force_left_ev_angstrom": 0.018, "structure_from_learned_potential": {"lattice_angstrom": [[11.667, 0.0, 0.0], [0.0, 11.667, 0.0], [0.0, 0.0, 11.667]], "sites_fractional": [["Mg", 0.1946, 0.2309, 0.5823], ["Mg", 0.6654, 0.9841, 0.1744], ["O", 0.145, 0.9895, 0.3287], ["Mg", 0.5213, 0.8733, 0.3716], ["N", 0.8447, 0.6756, 0.8614], ["O", 0.2718, 0.4828, 0.8609], ["O", 0.2992, 0.6808, 0.7167], ["O", 0.132, 0.2658, 0.8503], ["Mg", 0.3982, 0.7441, 0.1645], ["Mg", 0.9615, 0.6471, 0.6857], ["O", 0.2325, 0.7752, 0.4476], ["O", 0.1031, 0.0213, 0.0561], ["Mg", 0.0051, 0.2251, 0.745], ["O", 0.6907, 0.5547, 0.1284], ["Mg", 0.022, 0.9873, 0.6326], ["O", 0.3189, 0.1537, 0.2069], ["O", 0.1347, 0.761, 0.9334], ["Mg", 0.0789, 0.8963, 0.8423], ["Mg", 0.1554, 0.0959, 0.2004], ["O", 0.8065, 0.3174, 0.1625], ["N", 0.7173, 0.4094, 0.5925], ["O", 0.9779, 0.5517, 0.5458], ["Mg", 0.8975, 0.5111, 0.8749], ["Mg", 0.746, 0.011, 0.5933], ["Mg", 0.8012, 0.5579, 0.527], ["Mg", 0.3485, 0.4737, 0.0078], ["Mg", 0.2466, 0.2833, 0.1182], ["Mg", 0.3478, 0.5072, 0.7056], ["O", 0.9816, 0.4248, 0.9862], ["Mg", 0.6703, 0.2471, 0.236], ["Mg", 0.3151, 0.6296, 0.414], ["O", 0.4778, 0.2596, 0.4829], ["Mg", 0.8664, 0.8272, 0.743], ["O", 0.3864, 0.7475, 0.9699], ["Mg", 0.5106, 0.3167, 0.8975], ["O", 0.6127, 0.1969, 0.8246], ["Mg", 0.4837, 0.2148, 0.6522], ["Mg", 0.7491, 0.6694, 0.0179], ["O", 0.3629, 0.2382, 0.9567], ["Mg", 0.0365, 0.5882, 0.3938], ["Mg", 0.379, 0.0686, 0.9127], ["O", 0.1875, 0.5109, 0.3681], ["Mg", 0.2593, 0.9528, 0.4551], ["Mg", 0.1296, 0.1137, 0.9186], ["Mg", 0.2932, 0.3053, 0.7946], ["Mg", 0.7735, 0.4613, 0.251], ["Mg", 0.1597, 0.6711, 0.0801], ["O", 0.8436, 0.1886, 0.6979], ["O", 0.5131, 0.4892, 0.9794], ["O", 0.7173, 0.1961, 0.4109], ["Mg", 0.1853, 0.6346, 0.8294], ["Mg", 0.2009, 0.7788, 0.613], ["Mg", 0.8857, 0.8757, 0.2578], ["N", 0.9804, 0.7567, 0.3451], ["O", 0.6527, 0.9977, 0.0026], ["O", 0.3824, 0.3774, 0.154], ["N", 0.9032, 0.9917, 0.5116], ["Mg", 0.0843, 0.4487, 0.6277], ["O", 0.6312, 0.7564, 0.9374], ["O", 0.2018, 0.5073, 0.0884], ["Mg", 0.8776, 0.2581, 0.5349], ["Mg", 0.8642, 0.0673, 0.8183], ["Mg", 0.8058, 0.0572, 0.38], ["O", 0.2342, 0.978, 0.8625], ["Mg", 0.5131, 0.8822, 0.0015], ["O", 0.5609, 0.1201, 0.2285], ["N", 0.0381, 0.8154, 0.6809], ["Mg", 0.1187, 0.4228, 0.9026], ["N", 0.4311, 0.5404, 0.533], ["Mg", 0.1392, 0.8199, 0.3082], ["Mg", 0.6878, 0.7753, 0.4928], ["Mg", 0.686, 0.1588, 0.9783], ["O", 0.034, 0.2945, 0.602], ["Mg", 0.2342, 0.8994, 0.0357], ["Mg", 0.3472, 0.388, 0.4982], ["N", 0.4167, 0.0096, 0.4095], ["O", 0.3807, 0.984, 0.0557], ["O", 0.7964, 0.771, 0.1502], ["Mg", 0.924, 0.2139, 0.2309], ["O", 0.1558, 0.0589, 0.5607], ["O", 0.3214, 0.895, 0.6434], ["N", 0.5379, 0.8512, 0.1996], ["N", 0.8468, 0.0381, 0.2117], ["O", 0.5449, 0.62, 0.744], ["O", 0.5253, 0.799, 0.5246], ["O", 0.6781, 0.9441, 0.423], ["N", 0.0864, 0.2728, 0.1797], ["Mg", 0.5213, 0.4776, 0.1781], ["O", 0.0506, 0.532, 0.7793], ["Mg", 0.7439, 0.8813, 0.9295], ["Mg", 0.6493, 0.7124, 0.225], ["Mg", 0.2485, 0.0299, 0.7], ["Mg", 0.0343, 0.4597, 0.1393], ["O", 0.2323, 0.789, 0.1699], ["Mg", 0.4496, 0.6922, 0.6213], ["O", 0.6933, 0.642, 0.3816], ["Mg", 0.465, 0.9482, 0.5783], ["O", 0.2409, 0.2731, 0.4286], ["O", 0.7526, 0.9527, 0.7631], ["Mg", 0.5641, 0.4769, 0.6499], ["Mg", 0.9339, 0.8121, 0.506], ["N", 0.8014, 0.7214, 0.6125], ["Mg", 0.5434, 0.5584, 0.3956], ["O", 0.8586, 0.1499, 0.9611], ["O", 0.7726, 0.3922, 0.8894], ["O", 0.9993, 0.6373, 0.0897], ["Mg", 0.7321, 0.3055, 0.7454], ["O", 0.3268, 0.1707, 0.6994], ["O", 0.4637, 0.3696, 0.7406], ["O", 0.6189, 0.4066, 0.308], ["Mg", 0.4565, 0.2188, 0.1218], ["Mg", 0.2889, 0.4941, 0.2354], ["Mg", 0.5071, 0.6457, 0.9082], ["O", 0.2437, 0.3929, 0.6388], ["Mg", 0.6026, 0.0335, 0.7822], ["O", 0.916, 0.9041, 0.927], ["O", 0.0315, 0.0589, 0.7842], ["Mg", 0.3492, 0.8378, 0.8147], ["O", 0.9674, 0.2197, 0.3919], ["Mg", 0.6323, 0.3308, 0.4606], ["Mg", 0.5725, 0.0999, 0.4306], ["Mg", 0.8777, 0.3058, 0.0081], ["Mg", 0.908, 0.6606, 0.2214], ["Mg", 0.6712, 0.4295, 0.0148], ["Mg", 0.1023, 0.325, 0.3521], ["O", 0.4734, 0.9503, 0.8343], ["Mg", 0.4225, 0.0078, 0.2167], ["Mg", 0.3595, 0.1749, 0.3736], ["Mg", 0.7015, 0.6758, 0.7585], ["O", 0.5983, 0.2819, 0.0538], ["N", 0.4275, 0.6017, 0.266], ["O", 0.5804, 0.0677, 0.6155], ["Mg", 0.9654, 0.7427, 0.9684], ["Mg", 0.9299, 0.0246, 0.0559], ["O", 0.9338, 0.5045, 0.2815], ["Mg", 0.0407, 0.0728, 0.4295]]}, "structure_after_r2scan": {"lattice_angstrom": [[11.532, 0.109, 0.037], [0.109, 11.678, 0.079], [0.037, 0.079, 11.683]], "sites_fractional": [["Mg", 0.1798, 0.238, 0.5748], ["Mg", 0.6692, 0.9746, 0.1615], ["O", 0.1499, 0.995, 0.3348], ["Mg", 0.5267, 0.8856, 0.3687], ["N", 0.837, 0.6877, 0.8662], ["O", 0.2604, 0.4815, 0.8529], ["O", 0.2964, 0.6823, 0.7117], ["O", 0.0969, 0.2669, 0.8911], ["Mg", 0.3974, 0.7452, 0.1636], ["Mg", 0.9635, 0.6476, 0.6783], ["O", 0.237, 0.7741, 0.4419], ["O", 0.1087, 0.0211, 0.0546], ["Mg", 0.9942, 0.2232, 0.7649], ["O", 0.7044, 0.54, 0.1286], ["Mg", 0.0187, 0.9916, 0.6355], ["O", 0.315, 0.1524, 0.1954], ["O", 0.1273, 0.7521, 0.9311], ["Mg", 0.0749, 0.8902, 0.8434], ["Mg", 0.154, 0.0915, 0.197], ["O", 0.8046, 0.316, 0.1859], ["N", 0.7316, 0.3984, 0.5838], ["O", 0.9908, 0.5483, 0.5461], ["Mg", 0.8791, 0.5161, 0.8668], ["Mg", 0.7661, 0.052, 0.624], ["Mg", 0.8109, 0.5508, 0.5217], ["Mg", 0.3433, 0.4474, 0.9953], ["Mg", 0.239, 0.2842, 0.1136], ["Mg", 0.3528, 0.5103, 0.7038], ["O", 0.9422, 0.4249, 0.9957], ["Mg", 0.6594, 0.2447, 0.2378], ["Mg", 0.3164, 0.6269, 0.4011], ["O", 0.4809, 0.2672, 0.5165], ["Mg", 0.8611, 0.8223, 0.7309], ["O", 0.3756, 0.766, 0.9622], ["Mg", 0.5653, 0.377, 0.8967], ["O", 0.6095, 0.2004, 0.8325], ["Mg", 0.4941, 0.22, 0.6852], ["Mg", 0.7295, 0.6578, 0.0162], ["O", 0.3398, 0.2549, 0.9613], ["Mg", 0.04, 0.5931, 0.3923], ["Mg", 0.3833, 0.0802, 0.8878], ["O", 0.1869, 0.5144, 0.3507], ["Mg", 0.2736, 0.9501, 0.4568], ["Mg", 0.1426, 0.1045, 0.9153], ["Mg", 0.3004, 0.3145, 0.8011], ["Mg", 0.7653, 0.4625, 0.2709], ["Mg", 0.1608, 0.6678, 0.0781], ["O", 0.8394, 0.1813, 0.7069], ["O", 0.4936, 0.51, 0.9794], ["O", 0.6884, 0.1744, 0.4018], ["Mg", 0.1798, 0.6347, 0.8243], ["Mg", 0.1988, 0.7796, 0.6061], ["Mg", 0.8605, 0.8678, 0.2674], ["N", 0.9763, 0.7573, 0.3447], ["O", 0.6599, 0.9925, 0.9818], ["O", 0.3823, 0.374, 0.1519], ["N", 0.8939, 0.9943, 0.5164], ["Mg", 0.0885, 0.4492, 0.6421], ["O", 0.6193, 0.7543, 0.9302], ["O", 0.1909, 0.4918, 0.0765], ["Mg", 0.8844, 0.2802, 0.5472], ["Mg", 0.8696, 0.0542, 0.8458], ["Mg", 0.7831, 0.0363, 0.3835], ["O", 0.2336, 0.9675, 0.8541], ["Mg", 0.511, 0.8824, 0.9938], ["O", 0.5728, 0.1203, 0.1674], ["N", 0.0367, 0.8162, 0.6768], ["Mg", 0.1046, 0.435, 0.9187], ["N", 0.4324, 0.5394, 0.5252], ["Mg", 0.1362, 0.8259, 0.3055], ["Mg", 0.6924, 0.7591, 0.4841], ["Mg", 0.6805, 0.1616, 0.9998], ["O", 0.0307, 0.2997, 0.6282], ["Mg", 0.2475, 0.8959, 0.0251], ["Mg", 0.3527, 0.3833, 0.5024], ["N", 0.4231, 0.0228, 0.3986], ["O", 0.3865, 0.9989, 0.0324], ["O", 0.7881, 0.7699, 0.1399], ["Mg", 0.9135, 0.2081, 0.2498], ["O", 0.1525, 0.0693, 0.5628], ["O", 0.3193, 0.8981, 0.6301], ["N", 0.5289, 0.8569, 0.1895], ["N", 0.8519, 0.0363, 0.2207], ["O", 0.5387, 0.6219, 0.7355], ["O", 0.5363, 0.8098, 0.5275], ["O", 0.7065, 0.8804, 0.361], ["N", 0.0742, 0.2684, 0.1762], ["Mg", 0.5343, 0.4713, 0.1465], ["O", 0.039, 0.5329, 0.7857], ["Mg", 0.7526, 0.8614, 0.9303], ["Mg", 0.6459, 0.7241, 0.234], ["Mg", 0.2488, 0.0321, 0.6953], ["Mg", 0.0184, 0.4669, 0.1441], ["O", 0.2294, 0.7901, 0.1649], ["Mg", 0.4489, 0.6929, 0.606], ["O", 0.6982, 0.6204, 0.3768], ["Mg", 0.4848, 0.9392, 0.6242], ["O", 0.2382, 0.2817, 0.4249], ["O", 0.7636, 0.9519, 0.7672], ["Mg", 0.5708, 0.4786, 0.641], ["Mg", 0.9308, 0.8171, 0.5034], ["N", 0.8018, 0.7093, 0.6105], ["Mg", 0.5406, 0.543, 0.3794], ["O", 0.8627, 0.1559, 0.9752], ["O", 0.7362, 0.4216, 0.8664], ["O", 0.0002, 0.6342, 0.0983], ["Mg", 0.732, 0.305, 0.7458], ["O", 0.3363, 0.1627, 0.7361], ["O", 0.4729, 0.3815, 0.7477], ["O", 0.609, 0.3977, 0.312], ["Mg", 0.4545, 0.2287, 0.0966], ["Mg", 0.2955, 0.4944, 0.2236], ["Mg", 0.4896, 0.6532, 0.901], ["O", 0.2488, 0.386, 0.6418], ["Mg", 0.6169, 0.0315, 0.8069], ["O", 0.9209, 0.907, 0.94], ["O", 0.0333, 0.0584, 0.7884], ["Mg", 0.3438, 0.8386, 0.8065], ["O", 0.971, 0.2328, 0.4063], ["Mg", 0.6339, 0.3229, 0.4619], ["Mg", 0.5446, 0.1173, 0.4699], ["Mg", 0.9783, 0.264, 0.0262], ["Mg", 0.8986, 0.6578, 0.2238], ["Mg", 0.7611, 0.3963, 0.0418], ["Mg", 0.0972, 0.3375, 0.3444], ["O", 0.4758, 0.9467, 0.8041], ["Mg", 0.4315, 0.0164, 0.1948], ["Mg", 0.3365, 0.1692, 0.3574], ["Mg", 0.6936, 0.6774, 0.7616], ["O", 0.6076, 0.3113, 0.0527], ["N", 0.4305, 0.6009, 0.2553], ["O", 0.5922, 0.0702, 0.6269], ["Mg", 0.9586, 0.7406, 0.9783], ["Mg", 0.935, 0.0178, 0.0693], ["O", 0.9318, 0.5027, 0.2928], ["Mg", 0.032, 0.0737, 0.429]]}, "run_times": ["r²SCAN and HSE06 on the channel's crystal in our DFT code (8 atoms): 8 s on 16 vCPUs (Intel Xeon).", "melt, quench and vibrations of the glass with PET-MAD, 6 runs (136 atoms): 2,658 to 3,147 s each on 4 vCPUs (AMD EPYC).", "r²SCAN relaxation of the glass in our DFT code, 6 runs (136 atoms): 67 to 724 s each on 16 vCPUs (AMD EPYC, Intel Xeon).", "levels of the glass in our DFT code, once with HSE06 and twice with dielectric-dependent PBE0, 6 runs (136 atoms): 313 to 885 s each on 16 vCPUs (AMD EPYC, Intel Xeon).", "melt and quench of the insulator on the channel with PET-MAD, 10 runs (307 atoms): 848 to 2,394 s each on 16 vCPUs (AMD EPYC, Intel Xeon).", "r²SCAN relaxation of the stack in our DFT code, 10 runs (403 atoms): 237 to 652 s each on 16 vCPUs (AMD EPYC, Intel Xeon)."]}